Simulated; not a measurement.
{"formula": "Ca(OH)2", "space_group": "P-3m1", "property": "the optical frequencies, with the atoms that move in each", "method": {"name": "lattice dynamics at Γ, starting from the crystal as relaxed in HSE06", "program": "our DFT code", "run_in": "HSE06", "as_run": ["Our DFT code calculated the vibrations at Γ by perturbation theory in HSE06, for the relaxed crystal."], "in_general": "The harmonic frequencies at the zone centre of the primitive cell are calculated in the ground state's own method and magnetic order, for a metal or an insulator. They leave out the longitudinal shift, anharmonicity and the rest of the zone, so they can't show that a crystal is stable. Against 15 or more crystals' measurements, r²SCAN's and HSE06's highest frequency was typically 2 or 3% off, more if soft. Our DFT code gives the force constants, or VASP the forces on displaced atoms, from which our own scripts take them. The scripts impose the crystal's symmetry and the acoustic sum rule, and find the modes."}, "notes": ["Our DFT code calculated the vibrations at Γ by perturbation theory in HSE06, for the relaxed crystal."], "structure": {"cell": {"a": 3.599, "c": 4.988}, "sites": [["Ca", "1a", 0, 0, 0], ["O", "2d", "1/3", "2/3", 0.2284], ["H", "2d", "1/3", "2/3", 0.4206]], "relaxed_in": "HSE06", "starting_structure": "a measured one from the Crystallography Open Database"}, "values": {"lowest_optical_vibration_at_Γ_in_cm⁻¹": 246, "highest_vibration_at_Γ_without_the_longitudinal_shift_in_cm⁻¹": 3875}, "notes_on_the_results": {"notes": ["Optical vibrations at Γ in cm⁻¹, each with the element that has the largest share of its kinetic energy: 246 (×2, 99% O), 280 (×2, 56% O), 353 (51% O), 359 (94% O), 379 (×2, 97% H), 676 (×2, 99% H), 3858 (94% H), 3875 (94% H). In a polar crystal these are the transverse frequencies.", "Each element's frequency in cm⁻¹, if one of its atoms moved in every primitive cell, all in step, with the other atoms held, as a root mean square over sites and directions: Ca 209, O 598 and H 2212. That leaves out the forces between an atom and its own copies, the nearest 3.6 Å away, so an atom that moved alone could be far faster. The root mean square of all the frequencies at Γ, with the three acoustic ones as zero, is 1452 cm⁻¹."]}, "run_times": {"this_calculation": ["Our DFT code, HSE06 DFPT Γ-point phonons with their ground state (5 atoms, 240 k-points): 2.0 min on 16 vCPUs (AMD EPYC)."]}}